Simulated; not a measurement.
{"formula": "Li2CaEuF8", "space_group": "I-4", "property": "effective masses", "method": {"name": "r²SCAN without spin–orbit coupling or phonons, as the bare bands' conductivity masses, averaged over each edge's carriers at 300 K", "program": "The DFT code and BoltzTraP2 26.3.1", "known_error": "Our tests don't cover masses that fail their checks, or that are from a gap under 0.1 eV."}, "notes": ["Carrier masses, by BoltzTraP2 on the DFT code's bands in r²SCAN without spin–orbit coupling, whose gap is 0.07 eV. They are averaged over the carriers in all of a band edge's valleys at 300 K, with one relaxation time, and over magnetic domains. Below, k is in the reciprocal axes of the conventional cell. The figures in these notes are only a guide, and aren't given as values.", "Values are capped at 50 mₑ. A heavier mass is only rough, and the interpolation's noise can make it far too light.", "The remaining notes are on the crystal's structure and ground state.", "r²SCAN puts Eu's filled 4f levels too high, which narrows the gap of a compound of divalent Eu or closes it, and its volume can be 5% too small. It also binds trivalent Eu too weakly, by about 0.6 eV for each Eu atom beyond its usual error, in our test against measurement.", "Beside the open 4f shell of trivalent Ce, Eu or Yb, the gap in r²SCAN usually opens at the 4f levels, and was 4 to 8 times too narrow in our tests on five oxides.", "r²SCAN can choose the wrong magnetic order, or give one to a crystal that really has none."], "caution": "Some of these results are doubtful; see the notes after them.", "values": {"electron_mass_mₑ": null, "hole_mass_mₑ": null}, "structure": {"cell": {"a": 5.16, "c": 10.889}, "sites": [["Li", "2a", 0, 0, 0], ["Li", "2c", 0, 0.5, 0.25], ["Ca", "2b", 0, 0, 0.5], ["Eu", "2d", 0, 0.5, 0.75], ["F", "8g", 0.1627, 0.2693, 0.911], ["F", "8g", 0.1741, 0.7749, 0.3319]], "relaxed_in": "r²SCAN", "starting_structure": "a calculated one from the Alexandria database"}, "ground_state": {"method": "r²SCAN", "program": "dft", "energy_above_hull_meV_per_atom": 36, "magnetic_order": "ferromagnetic"}, "notes_on_the_results": {"notes": ["Electrons, whose edge lies at the zone-boundary point k = (0.5, 0.5, 0): 12.3 mₑ in the ab plane and 70 along c, with a harmonic mean of 17.0. Their density-of-states mass, that of one band with both spins which would hold as many carriers as all their valleys do, is 11.7 mₑ. At the edge's own wavevector, the next band of its spin lies 0.42 eV higher. Among the states within 0.1 eV of the edge, that vertical distance falls to about 0.29 eV. The other spin's edge lies about 4.06 eV higher.", "Holes, whose edge lies at the zone-boundary point k = (0, 0, 1): 4.31 mₑ in the ab plane and 16.7 along c, with a harmonic mean of 5.73. Their density-of-states mass, that of one band with both spins which would hold as many carriers as all their valleys do, is 5.23 mₑ. At the edge's own wavevector, the next band of its spin lies 0.15 eV lower. Among the states within 0.1 eV of the edge, that vertical distance falls to about 0.01 eV. The other spin's edge lies about 0.23 eV lower.", "With a gap under 0.1 eV the masses are unsure, since a slight error in the levels could close it, or change a light mass greatly.", "The remaining notes are on the crystal's structure and ground state.", "Its Eu has a moment of about 6 μB, which marks it as trivalent, or nearly so. The real trivalent ion has no moment in its ground state, since its orbital moment, which is left out here, cancels its spin. r²SCAN also puts its one empty majority-spin 4f level at or just above the Fermi level, which closes any real gap or makes it far too narrow.", "A distortion to a lower symmetry strains the crystal by up to 1.2% and shifts atoms by up to 0.07 Å, which is averaged out in the structure that is given."]}, "run_times": {"this_property": ["r²SCAN single point with band energies, 5 runs (12 atoms, 600 k-points, spin-polarised): from 29 s (bands at 107 k-points) to 89 s (bands at 320 k-points) on 16 vCPUs (Intel Xeon), summing to 5.1 min.", "BoltzTraP2, band interpolation and Boltzmann transport (12 atoms, 12 bands, 464 irreducible k-points): 13 s on 4 vCPUs (AMD EPYC).", "Together these used 83 vCPU-minutes."]}}